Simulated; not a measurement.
{"formula": "Cu2Sn3", "space_group": "P6_3/mmc", "property": "plasma frequency and Fermi velocity", "method": {"name": "r²SCAN", "program": "The DFT code and BoltzTraP2 26.3.1", "known_error": "In our tests on 28 metals, its plasma frequencies missed the measured ones by 13% in the median and were mostly too high, most of all in the magnets Fe and FeSn, at 1.7 and 2.6 times the measured."}, "notes": ["BoltzTraP2 interpolated the bands from 1352 irreducible k-points. The sums over the Fermi surface are at 300 K, without spin–orbit coupling. The plasma frequency is Drude's, unscreened. All electrons are taken to have one mean free path λ, which isn't calculated. Correlations that make electrons heavier are left out.", "The remaining notes are on the crystal's structure and ground state.", "r²SCAN puts grey tin, the reference for Sn, about 0.1 eV per atom too far below white tin, the metal (against the real difference in Mehl et al., arXiv:2010.07168). So a metal's formation energy can be about 0.1 eV too high for each Sn atom, as our fit to measured intermetallics also finds, with a wide scatter. That changes its energy above the hull only where elemental Sn is a competing phase."], "values": {"plasma_frequency_eV": 6.71, "rms_fermi_velocity_1e5_m_per_s": 9.61, "resistivity_times_mean_free_path_1e-16_ohm_m2": 11.0, "lowest_plasma_frequency_eV": 6.69, "highest_plasma_frequency_eV": 6.75, "resistivity_times_mean_free_path_along_best_axis_1e-16_ohm_m2": 10.9, "resistivity_times_mean_free_path_along_worst_axis_1e-16_ohm_m2": 11.1}, "structure": {"cell": {"a": 4.34, "c": 12.655}, "sites": [["Cu", "4f", "1/3", "2/3", 0.1506], ["Sn", "2b", 0, 0, 0.25], ["Sn", "4f", "1/3", "2/3", 0.5709]], "relaxed_in": "r²SCAN", "starting_structure": "a calculated one from the Alexandria database"}, "ground_state": {"method": "r²SCAN", "program": "dft", "energy_above_hull_meV_per_atom": 72, "magnetic_order": "none"}, "notes_on_the_results": {"notes": ["The plasma frequency is 6.69 eV in the ab plane and 6.75 along c, with a root mean square of 6.71. On their own k-mesh, these sums have 0.39 states per eV and atom at the Fermi level.", "The resistivity times λ is 11.1 × 10⁻¹⁶ Ω m² in the ab plane and 10.9 along c, with a harmonic mean of 11.0."]}, "run_times": {"this_property": ["r²SCAN single point with band energies (10 atoms, 324 k-points, bands at 48 k-points): 29 s on 4 vCPUs (Intel Xeon).", "r²SCAN single point with band energies, 9 runs (10 atoms, 324 k-points): from 6 s (bands at 108 k-points) to 20 s (bands at 240 k-points) on 16 vCPUs, summing to 1.7 min.", "BoltzTraP2, band interpolation and Boltzmann transport, 5 runs (10 atoms, 10 bands): from 14 s (240 irreducible k-points) to 33 s (1,352 irreducible k-points) on 4 vCPUs (AMD EPYC), summing to 98 s.", "Together these used 35 vCPU-minutes."]}}